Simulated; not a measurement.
{"formula": "Y3Rh4Ge4", "space_group": "Immm", "property": "optical response and colour of a metal", "method": {"name": "r²SCAN", "program": "dft", "known_error": "In our tests on 21 metals, its reflectance near 633 nm missed the measured one by 4 percentage points in the median, but by 19 to 28 in copper, TiN and AuAl₂, and in an earlier test by 38 in VN."}, "notes": ["The spectrum is that of independent particles, without local fields or spin–orbit coupling. The free electrons' damping isn't calculated, but taken as 0.1 eV. The transitions between bands are smeared by 0.1 eV, and their lifetimes, which would smooth peaks and dips, are left out.", "A reflectance is a flat surface's at normal incidence, and the colour is that of its mirror reflection in daylight. They and ε are means over polarisations. The film is free-standing and has that mean ε, and the sunlight is AM1.5G. The sphere is far smaller than the wavelength, and a value for a range is a mean over photon energy. The dip is the lowest clear local minimum from 390 to 750 nm, and its place is only rough.", "The lowest plasmon is taken as the first energy at which ε₁ rises through zero with an ε₂ under 2, or under 5 if that zero is sharp. The strongest peak of energy loss can lie far higher. Over 8 eV ε₁ often grazes zero, so the plasmon can be many eV wide, and another zero could have counted. Its energy hasn't been tested against measurement."], "structure": {"cell": {"a": 4.071, "b": 7.083, "c": 13.685}, "sites": [["Y", "2a", 0, 0, 0], ["Y", "4j", 0.5, 0, 0.3724], ["Rh", "8l", 0, 0.3018, 0.326], ["Ge", "4h", 0, 0.1876, 0.5], ["Ge", "4i", 0, 0, 0.2187]], "relaxed_in": "r²SCAN", "starting_structure": "a calculated one from the Open Quantum Materials Database"}, "values": {"unscreened_plasma_energy_of_free_electrons_eV": 3.12, "least_unscreened_plasma_energy_over_polarisations_eV": 2.28, "polarisation_of_plasmon_and_onset": "along a", "lowest_plasmon_eV": 16.94, "interband_onset_eV": null, "reflectance_percent": {"450 nm": 48, "550 nm": 45, "633 nm": 54, "650 nm": 54}, "permittivity_at_633_nm": {"ε1": -0.77, "ε2": 18}, "dip_in_reflectance": {"wavelength_nm": 520, "reflectance_percent": 42}, "interband_ε2": {"0.5 eV": 38, "0.75 eV": 32, "1 eV": 33, "1.25 eV": 33, "1.5 eV": 24, "2 eV": 17, "3 eV": 14, "5 eV": 6.7}, "plasmonic_quality_−ε1/ε2_at_633_nm": 0.04, "colour_CIELAB": {"L*": 74, "a*": 8, "b*": -1, "C*": 8}, "sunlight_absorbed_by_an_opaque_piece_percent": 46, "daylight_through_a_10_nm_film_percent": 30, "width_of_hyperbolic_range_eV": 0.0, "absorption_of_a_small_sphere_in_water_um2_per_um3": {"400 to 700 nm": 16, "700 to 1350 nm": 5.2}, "mean_interband_ε2_from_800_to_2500_nm": 32}, "ground_state": {"method": "r²SCAN", "program": "dft", "energy_above_hull_meV_per_atom": 40, "magnetic_order": "none"}, "notes_on_the_results": {"notes": ["The free electrons' plasma energy is 3.12 eV (4.0 along a, 2.8 along b and 2.3 along c). The plasmon is given for light polarised along a, where the crystal conducts best. That polarisation's ε₁ first rises through zero at 1.55 eV, but with an ε₂ of 19 that is too damped to count as a plasmon. The lowest zero that is sharp, or has little loss, is the plasmon at 16.94 eV.", "For light polarised along a, the ε₂ of the transitions between bands is already over 1 at 0.3 eV, the lowest energy that is looked at, so no onset is given. A clear window, in which it stays under 1 just above the plasmon, is looked for only where the plasmon lies under 5 eV.", "At 633 nm, by axis, ε is −2.5 + 19i along a, 3.1 + 23i along b and −2.8 + 13i along c. Depending on the polarisation, it reflects 55% along a, 54% along b and 52% along c, a contrast of 3 points.", "Between 0.5 and 5 eV, a small sphere of it in water absorbs with its most prominent peak at 2.27 eV, where its cross-section for each volume is 17 μm² per μm³ and ε is −0.64 + 11i for the polarisation that absorbs most. By 5 eV that cross-section has risen further, to 56. The sphere's plasmon needs ε₁ near −3.5 and a small ε₂.", "From 0.54 eV to 2.29 eV, ε₁ is negative for one polarisation and positive for another, and that is the widest of several such stretches. But to count as hyperbolic it has to be larger in size than ε₂ in both, and no such range is 0.05 eV wide. Within that stretch it comes nearest at 0.65 eV, where ε is −15 + 38i along a, 4.0 + 34i along b and 13 + 34i along c.", "The remaining notes are on the crystal's structure and ground state.", "Another structure of this formula, one built by analogy with a form of Ce₃Rh₄Ge₄, in space group Immm too but with its atoms arranged differently, lies 13 meV per atom below the crystal."]}, "run_times": {"this_property": ["r²SCAN single point with independent-particle optics (11 atoms, 288 k-points, 144-point k-mesh for the optics, 175 bands, k·p interpolation between the k-points): 1.9 min on 4 vCPUs (AMD EPYC)."]}}